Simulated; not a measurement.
{"material": "anatase TiO₂ with 1 Ga for Ti and 1 Ta for Ti in 8 formula units, in the lowest arrangement found, stress-free", "wanted": "its permittivity, soft modes and gap, as a capacitor's dielectric", "series": ["anatase TiO₂ with 1 M for Ti and 1 Ta for Ti in 8 formula units, in the lowest arrangement found, stress-free: M changes", "anatase TiO₂ with 1 Ga for Ti in 8 formula units, made neutral, in the lowest arrangement found, stress-free: what makes it neutral changes", "anatase TiO₂ with 1 Ga for Ti and 1 M for Ti in 8 formula units, in the lowest arrangement found, stress-free: M changes", "anatase TiO₂ with n times 1 Ga for Ti and 1 Ta for Ti, in the lowest arrangement found, stress-free: the share changes"], "method": "Plane-wave PAW DFT in VASP 6.6.1 (a patched build, r10), at 0 K and without spin, in a neutral periodic cell, Ti₆GaTaO₁₆. It has a cutoff of 600 eV, mostly the GW potentials, a correction for Pulay stress, and 8 k-points, moved a quarter of a step off Γ. The learned potential PET-MAD relaxed all 3 distinct arrangements of the added and missing atoms. It then searched for distortions from 40 shaken starts, and PBEsol relaxed its lowest 2 minima and went on from the lowest. As the cell repeats, its added Ga and Ta atoms form endless sheets of sites under 4 Å apart. Each functional relaxed the atoms and the lattice itself, and went on downhill wherever a vibration at Γ was unstable, alone or with a strain, whose stiffness was taken from the learned potential. So only distortions with this cell's period were tried. Force constants are by central differences: along all 69 directions in PBEsol, and along the soft and polar ones (14 in r²SCAN+rVV10 and 14 in the LDA) in the others, with PBEsol's between the rest. Optical permittivities and Born charges are by perturbation theory, which VASP doesn't have for meta-GGAs. So each permittivity that is labelled r²SCAN+rVV10 has that functional's structure and forces, but PBEsol's optical part and Born charges on that structure. For fields of 1 MV/cm, the atoms are relaxed at fixed strain under the field's forces on their zero-field Born charges, with the symmetry that the field leaves. Gaps are on a finer mesh through Γ. A hybrid's is for the r²SCAN+rVV10 structure, as PBEsol's gap there plus the hybrid's change from it on a coarse mesh. The dielectric-dependent hybrid is PBE0 with its share of exact exchange set to 1 over PBEsol's mean optical permittivity there. In r²SCAN+rVV10 the force on an atom of Ga has a numerical ripple as it crosses the real-space grid. That was measured by sliding the whole crystal rigidly, at one k-point, and taken off the force constants, though some of it remains in the structure and in the values in a field. ", "definitions": "Permittivities are relative and at fixed strain, for one domain with classical ions at 0 K, and have no part from moving walls, hopping defects or carriers. a, b and c are the conventional axes of the ideal anatase structure, as this cell deforms them. Where it shears them, values along a, b and c are along the three perpendicular directions that lie nearest to them. A mean is a third of the trace. A numerical range is for every force constant being 0.1 eV/Å² stiffer or softer, and a permittivity is given as over a value where a direction that carries a dipole is too flat to resolve. The permittivity between two fields is the change in electric displacement over the change in field, each applied to the relaxed cell. An axis's soft mode is the lowest transverse vibration that gives at least a tenth of the ions' permittivity along it, or else the one that gives most. Where several give about a tenth, a slight change in the forces can change which that is. A negative frequency is an imaginary one. A polar distortion is one that allows a polarisation which the ions on their ideal sites wouldn't, and may be only a dopant's off-centring. Shifts are from the nearest ideal sites, less the anions' mean shift. Their polarisation has no part from the electrons, and includes that of the atoms that move around a dopant or vacancy, which isn't ferroelectricity. Space groups hold within 0.012 Å, and coordinations are Hoppe's effective ones. A cell's framework is the bonds of the cations on Ti's sites, up to 1.3 times each one's mean length. The cell counts as its phase while it keeps most of the ideal framework's bonds, gains few others, and keeps roughly its shape, so it may be tilted, distorted, or rebuilt around a dopant.", "known_errors": ["Against measurements, where the first method is judged by marks that were set beforehand. In these checks alone, a cell with any polar distortion counts as having a 1/ε of 0, since none of the measured crystals is ferroelectric.", "1/ε of rutile, anatase, SnO₂ and GeO₂ at room temperature, in r²SCAN+rVV10, PBEsol and the LDA: 7 values are off by a mean 27%, 31% and 21%, or with signs −23%, −31% and −19% (mark 20%). That misses.", "1/ε of rutile, titanates and BaZrO₃ under 50 K, in r²SCAN+rVV10, PBEsol and the LDA: 6 values are off by a mean 32%, 49% and 31%, or with signs −27%, −49% and −2.7% (mark 20%). That misses.", "1/ε between undoped oxides or their axes, in r²SCAN+rVV10, PBEsol and the LDA: 20 changes are off by 23%, 24% and 26% of their mean size (mark 50%); the sign is right in 20, 20 and 20 of 20 (mark 80%). That passes. Scored again afterwards, with each polar cell's own permittivity: 20 changes are off by 24%, 26% and 26% of their mean size; the sign is right in 20, 19 and 20 of 20.", "1/ε with doping or alloying, in rutile, perovskites and MgO, where Al in rutile has only a sign, in r²SCAN+rVV10, PBEsol and the LDA: 7 changes are off by 132%, 122% and 136% of their mean size (mark 50%); the sign is right in 8, 5 and 7 of 10 (mark 80%). That misses. Scored again afterwards, with each polar cell's own permittivity: 7 changes are off by 62%, 72% and 63% of their mean size; the sign is right in 8, 6 and 7 of 10.", "SrTiO₃'s permittivity between ±1 MV/cm at room temperature, from a fit that is probably extrapolated, and which of two directions in rutile a field lowers more, in r²SCAN+rVV10, PBEsol and the LDA: 1 value is off by 39%, 54% and 17%, or with signs 39%, 54% and 17% (mark 30%); the sign is right in 1, 1 and 1 of 1 (mark 100%). That misses.", "Undoped oxides' soft modes at room temperature, in r²SCAN+rVV10, PBEsol and the LDA: 11 values are off by a mean 17%, 27% and 15%, or with signs −14%, −27% and −9% (mark 15%). That misses.", "Undoped oxides' lattice constants at room temperature, in r²SCAN+rVV10, PBEsol and the LDA: 12 values are off by a mean 0.2%, 0.3% and 1.2%, or with signs −0.2%, −0.3% and −1.2% (mark 0.5%). That passes.", "Undoped oxides' optical permittivity, which for the first method is PBEsol's on its structure, in r²SCAN+rVV10, PBEsol and the LDA: 7 values are off by a mean 15%, 16% and 15%, or with signs 15%, 16% and 15% (mark 10%). That misses.", "Undoped oxides' gaps, mostly optical ones, in HSE06, the dielectric-dependent hybrid, r²SCAN+rVV10, PBEsol and the LDA: 18 values are off by a mean 8%, 6%, 29%, 42% and 40%, or with signs −2.6%, 3.0%, −29%, −42% and −40% (mark 10%); 11 changes are off by 38%, 20%, 38%, 48% and 43% of their mean size (mark 50%); the sign is right in 10, 11, 10, 9 and 10 of 11 (mark 80%). That passes.", "A ferroelectric cell's permittivity is that of one frozen domain. So a dopant or strain that makes it more polar can lower it here, and yet raise it at room temperature, by bringing the Curie point nearer. No such permittivity has a check against measurements.", "A finer k-mesh moved a soft mode's force constant by up to 0.1 eV/Å² in rutile, anatase and SrTiO₃, which is about 3% of a permittivity of 100, and 30% of one of 1,000. Equivalent axes can differ by as much. Four cases were repeated whole on finer meshes, which moved their gaps by under 1%.", "In the first 63 repeats in Quantum ESPRESSO, with other potentials, PBEsol's 1/ε differed by a median 3%. Soft crystals differed more: KTaO₃'s permittivity was about 330 here and 2,500 there, and BaO's 109 and 75.", "A doped cell is one arrangement, and not an average over them. So the arrangement, and the cell's shape, can decide the sign of a change, and of a trend with the share.", "The learned potential slightly favours polar forms. Of the first 135 cells that were searched again from another seed, two ended lower, by 1 and 4 meV per formula unit. "], "static_permittivity_along_a_b_c": {"r²SCAN+rVV10": [46.9, 46.9, 23.0], "PBEsol": [51.2, 51.2, 24.1], "LDA": [42.9, 42.9, 22.9]}, "mean_static_permittivity": {"r²SCAN+rVV10": 38.9, "PBEsol": 42.2, "LDA": 36.2}, "optical_permittivity_along_a_b_c": {"PBEsol on the r²SCAN+rVV10 structure": [6.27, 6.27, 5.77], "PBEsol": [6.25, 6.25, 5.76], "LDA": [6.28, 6.28, 5.76]}, "along b (the most polarisable axis in PBEsol)": {"static_permittivity's_numerical_range": {"r²SCAN+rVV10": [46.3, 47.6], "PBEsol": [50.4, 52.1], "LDA": [42.3, 43.4]}, "permittivity_between_fields_of_±1_MV_per_cm": {"r²SCAN+rVV10": 46.6, "PBEsol": 50.6, "LDA": 42.7}, "polarisation_gained_in_each_field_uC_per_cm2": {"r²SCAN+rVV10": [4.04, 4.04], "PBEsol": [4.4, 4.4], "LDA": [3.69, 3.69]}, "energy_stored_in_each_field_J_per_cm3": {"r²SCAN+rVV10": [2.01, 2.01], "PBEsol": [2.19, 2.19], "LDA": [1.84, 1.84]}}, "soft_mode_along_a_b_c_per_cm": {"r²SCAN+rVV10": [254, 254, 328], "PBEsol": [242, 242, 313], "LDA": [252, 252, 322]}, "its_share_of_the_ions'_permittivity": {"r²SCAN+rVV10": [0.59, 0.59, 0.55], "PBEsol": [0.56, 0.56, 0.46], "LDA": [0.52, 0.52, 0.39]}, "the_cell's_lowest_and_highest_optical_vibration_per_cm": {"PBEsol": [63, 842]}, "gap_eV": {"r²SCAN+rVV10": 2.62, "PBEsol": 2.22, "LDA": 2.2, "HSE06": 3.78, "dielectric-dependent hybrid": 3.71}, "dielectric-dependent_hybrid's_share_of_exact_exchange": 0.164, "space_group": {"r²SCAN+rVV10": "P-42m", "PBEsol": "P-42m", "LDA": "P-42m"}, "a_b_c_A": {"r²SCAN+rVV10": [3.778, 3.778, 9.669], "PBEsol": [3.774, 3.774, 9.717], "LDA": [3.745, 3.745, 9.635]}, "angles_deg": {"r²SCAN+rVV10": [90.0, 90.0, 90.0], "PBEsol": [90.0, 90.0, 90.0], "LDA": [90.0, 90.0, 90.0]}, "volume_per_formula_unit_A3": {"r²SCAN+rVV10": 34.51, "PBEsol": 34.6, "LDA": 33.78}, "mean_polar_shift_of_Ti_along_a_b_c_A": {"r²SCAN+rVV10": [0.0, 0.0, 0.0], "PBEsol": [0.0, 0.0, 0.0], "LDA": [0.0, 0.0, 0.0]}, "what_explains_them_in_r²SCAN+rVV10": {"by_element": {"Ti": {"mean_bond_A": 1.947, "shortest_bond_A": 1.891, "coordination": 5.9, "largest_shift_A": 0.06, "mean_PBEsol_born_charge_along_a_b_c_e": [6.54, 6.54, 5.38]}, "Ga": {"mean_bond_A": 1.965, "shortest_bond_A": 1.935, "coordination": 5.9, "largest_shift_A": 0.0, "mean_PBEsol_born_charge_along_a_b_c_e": [3.82, 3.82, 4.09]}, "Ta": {"mean_bond_A": 1.971, "shortest_bond_A": 1.951, "coordination": 5.9, "largest_shift_A": 0.0, "mean_PBEsol_born_charge_along_a_b_c_e": [5.98, 5.98, 6.99]}, "O": {"largest_shift_A": 0.05, "mean_PBEsol_born_charge_along_a_b_c_e": [-3.07, -3.07, -2.71]}}, "framework's_bonds": {"ideal": 48, "lost": 0, "new": 0}, "valence_edge": {"over_the_mean_potential_at_the_oxygen_cores_eV": 122.27, "elements'_shares": {"O": 0.97}}, "conduction_edge": {"over_the_mean_potential_at_the_oxygen_cores_eV": 124.89, "elements'_shares": {"Ti": 0.98}}}, "changes": {"from": "anatase TiO₂, stress-free", "1000 over the mean static permittivity": {"r²SCAN+rVV10": 4.7, "PBEsol": 4.4, "LDA": 5.2, "methods_agree_on_the_sign": "yes"}, "the permittivity between fields of ±1 MV/cm along the most polarisable axis": {"r²SCAN+rVV10": -10.7, "PBEsol": -12.0, "LDA": -10.4, "methods_agree_on_the_sign": "yes"}, "the gap, in eV": {"r²SCAN+rVV10": 0.07, "PBEsol": 0.08, "LDA": 0.09, "HSE06": 0.09, "dielectric-dependent hybrid": 0.21, "methods_agree_on_the_sign": "yes"}}, "r²SCAN+rVV10_structure": {"cell_A": [[3.778, 3.778, 0.0], [3.778, -3.778, 0.0], [0.0, 0.0, -9.669]], "fractional_positions": {"Ti": "0.0000 0.5000 0.5000; 0.5000 0.0000 0.5000; 0.2443 0.2443 0.2544; 0.2443 0.7557 0.7456; 0.7557 0.2443 0.7456; 0.7557 0.7557 0.2544", "Ga": "0.0000 0.0000 0.0000", "Ta": "0.5000 0.5000 0.0000", "O": "0.0000 0.5000 0.2954; 0.0000 0.5000 0.7046; 0.0000 0.0000 0.7880; 0.5000 0.0000 0.2954; 0.2490 0.2490 0.0470; 0.2494 0.2494 0.4587; 0.5000 0.0000 0.7046; 0.0000 0.0000 0.2120; 0.2494 0.7506 0.5413; 0.2490 0.7510 0.9530; 0.5000 0.5000 0.7910; 0.7506 0.2494 0.5413; 0.7510 0.7510 0.0470; 0.7506 0.7506 0.4587; 0.7510 0.2490 0.9530; 0.5000 0.5000 0.2090"}}, "run_times": ["a search with the learned potential PET-MAD (24 atoms): 133 s on 16 vCPUs (Intel Xeon).", "PBEsol relaxation in VASP, 3 runs (24 atoms): 129 to 190 s each on 16 vCPUs (AMD EPYC).", "PBEsol forces on displaced atoms in VASP (24 atoms): 1,270 s on 16 vCPUs (AMD EPYC).", "r²SCAN+rVV10 relaxation in VASP (24 atoms): 817 s on 16 vCPUs (AMD EPYC).", "PBEsol permittivity and Born charges by perturbation theory in VASP, 2 runs (24 atoms): 676 to 975 s each on 16 vCPUs (AMD EPYC).", "r²SCAN+rVV10 forces on displaced atoms in VASP (24 atoms): 1,120 s on 16 vCPUs (AMD EPYC).", "r²SCAN+rVV10 forces on a crystal that slides across the grid in VASP (24 atoms): 532 s on 16 vCPUs (AMD EPYC).", "r²SCAN+rVV10 relaxation under constant forces in VASP (24 atoms): 803 s on 16 vCPUs (Intel Xeon).", "r²SCAN+rVV10 levels on a fine mesh in VASP (24 atoms): 850 s on 16 vCPUs (AMD EPYC).", "PBEsol relaxation under constant forces in VASP (24 atoms): 148 s on 16 vCPUs (AMD EPYC).", "PBEsol levels on a fine mesh in VASP, 2 runs (24 atoms): 325 to 360 s each on 16 vCPUs (AMD EPYC).", "LDA relaxation in VASP (24 atoms): 253 s on 16 vCPUs (AMD EPYC).", "LDA forces on displaced atoms in VASP (24 atoms): 282 s on 16 vCPUs (Intel Xeon).", "LDA permittivity and Born charges by perturbation theory in VASP (24 atoms): 642 s on 16 vCPUs (Intel Xeon).", "LDA relaxation under constant forces in VASP (24 atoms): 139 s on 16 vCPUs (Intel Xeon).", "LDA levels on a fine mesh in VASP (24 atoms): 395 s on 16 vCPUs (AMD EPYC).", "HSE06 single point in VASP (24 atoms): 997 s on 32 vCPUs (AMD EPYC).", "dielectric-dependent hybrid single point in VASP (24 atoms): 1,159 s on 32 vCPUs (AMD EPYC)."]}